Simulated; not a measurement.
{"formula": "CsPbPuI6", "space_group": "P312", "property": "band gap", "method": {"name": "HSE06, without phonons or spin–orbit coupling", "program": "dft", "known_error": "We have no test on such magnets, and in our tests on four magnetic dioxides of actinides HSE06 missed the measured gap by 0.3 eV on average."}, "notes": ["The least direct gap is taken within one spin.", "HSE06's band edges were sought on its k-mesh, at points where the ground state's bands lie at or near their edges, and where its own levels pointed to a narrower gap. So a place that symmetry doesn't fix is usually taken from those bands, and is only rough.", "Spin–orbit coupling, which is left out, splits a partly filled f shell, and may change this gap markedly.", "Coordinates of k are in the reciprocal axes of the conventional cell.", "The remaining notes are on the crystal's structure and ground state.", "A partly filled 5f shell has several states in r²SCAN, and a calculation can end in one that is up to 0.1 eV per atom above the lowest, with another gap and another ranking of the magnetic orders.", "r²SCAN puts the filled 5f levels of plutonium too high and the empty ones too low, so the real gap may be much wider than r²SCAN's, as it was by 1.5 to 2 eV in our tests of three dioxides.", "r²SCAN+rVV10 can choose the wrong magnetic order, or give one to a crystal that really has none."], "caution": "The crystal's structure or ground state is in some doubt; see the notes after the results.", "values": {"band_gap_eV": 2.83, "gap_type": "indirect, but nearly direct", "valence_top_at": "near k = (0.33, 0.33, 0.33)", "conduction_bottom_at": "near k = (0.15, 0.15, 0.41)", "least_direct_gap_eV": 2.85, "least_direct_gap_at": "near k = (0.33, 0.33, 0.33)", "band_gap_with_spin_orbit_eV": null}, "structure": {"cell": {"a": 8.206, "c": 7.82}, "sites": [["Cs", "1a", 0, 0, 0], ["Pb", "1d", "1/3", "2/3", 0.5], ["Pu", "1f", "2/3", "1/3", 0.5], ["I", "6l", 0.3896, 0.0106, 0.7387]], "relaxed_in": "r²SCAN+rVV10", "starting_structure": "a calculated one from the Alexandria database"}, "ground_state": {"method": "r²SCAN+rVV10", "program": "dft", "energy_above_hull_meV_per_atom": 44, "band_gap_eV": 1.05, "band_gap_with_spin_orbit_eV": 0.9, "magnetic_order": "ferromagnetic", "kind_of_order_is_decided_in_this_method": false}, "notes_on_the_results": {"notes": ["At their nearest, the two edges' k-points lie 0.29 Å⁻¹ apart.", "Both edges belong to the majority spin.", "HSE06 with spin–orbit coupling isn't set up here for magnets. The change that the coupling makes in r²SCAN+rVV10 would leave a gap of 2.68 eV, but what it does to this partly filled shell there needn't hold in HSE06.", "The remaining notes are on the crystal's structure and ground state.", "The ground state's moments on plutonium are the spins alone, without the orbital moments that spin–orbit coupling brings. The real moments on plutonium, and their order, may be quite different, or they may vanish.", "The magnetic order is undecided, since the lowest states are too close to rank with confidence. The spins lie 7.9 Å or more apart and hardly couple, so they would be paramagnetic at all but the lowest temperatures.", "A distortion to a lower symmetry strains the crystal by up to 1.3% and shifts atoms by up to 0.05 Å, which is averaged out in the structure that is given."]}, "run_times": {"this_property": ["HSE06 single point with band energies (9 atoms, 3×3×3 k-mesh, bands at 10 k-points, spin-polarised): 15 min on 16 vCPUs (Intel Xeon).", "HSE06 single point with band energies (9 atoms, 3×3×3 k-mesh, bands at 10 k-points, spin-polarised): 7.4 min on 32 vCPUs (Intel Xeon).", "PBEsol+U single point, 2 runs (9 atoms, 6 k-points, spin-polarised): 31 s to 3.9 min each on 4 vCPUs (Intel Xeon).", "PBEsol+U search for the lowest filling of the orbitals (9 atoms, 6 k-points, spin-polarised, light settings): 6.4 min on 4 vCPUs (Intel Xeon).", "Together these used 8.7 vCPU-hours."]}}